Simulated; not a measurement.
{"formula": "La2Ru3Ir", "space_group": "R-3m", "property": "magnetic ground state among collinear orders", "method": {"name": "r²SCAN", "program": "dft", "known_error": "On metals with no moment on V to Ni or in an f shell in our tests, it told rightly whether a magnet has a net moment or is an antiferromagnet in 4 of 7, gave moments to 7 of 18 that have no magnetic order, and made weak magnets' moments several times too large. Its competing phases and elements may have used any of our builds. Put on one zero, their energies agreed within 0.13 meV per atom in nine of ten, but about one magnetic run in fifty ended in another state."}, "notes": ["The values leave out spin–orbit coupling."], "structure": {"cell": {"a": 5.33, "c": 13.833}, "sites": [["La", "6c", 0, 0, 0.3769], ["Ru", "9d", 0.5, 0, 0.5], ["Ir", "3a", 0, 0, 0]], "relaxed_in": "r²SCAN", "starting_structure": "a calculated one from the Alexandria database"}, "values": {"magnetic_order": "none", "kind_of_order_is_decided_in_this_method": true, "net_moment_μB_per_formula_unit": 0.0}, "ground_state": {"method": "r²SCAN", "program": "dft", "energy_above_hull_meV_per_atom": 57}, "notes_on_the_results": {"notes": ["No lower state came from starting with parallel or opposed spins."]}}